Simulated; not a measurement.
{"formula": "Cu2SiS3", "space_group": "Cc", "property": "surface energy and band edges", "of": {"face": "(0 2 1)", "terminations": ["CuS, with S at 0.61 Å beneath it as cut", "Cu, with S at 0.12 Å beneath it as cut"]}, "method": {"name": "r²SCAN on a slab", "program": "dft"}, "notes": ["The cut breaks 11.7 Cu–S (2.27 to 2.32 Å) and 1.9 Si–S (2.25 Å) bonds per nm², for the two new faces together.", "The slab's two sides differ, so its energy and stress are their means, and any pair of numbers is in the order of the terminations.", "The slab is bare and stoichiometric. A learned potential (PET-OMat) chose its cut.", "The remaining notes are on the crystal's structure and ground state.", "r²SCAN puts Cu's and Ag's filled d levels too high, so such a compound's gap is typically 0.6 to 1.1 eV too narrow, and can close."], "caution": "Some of these results are doubtful; see the notes after them.", "values": {"mean_surface_energy_J_per_m2": null, "ionisation_energy_eV": null, "electron_affinity_eV": null}, "structure": {"cell": {"a": 6.308, "b": 11.102, "c": 6.288, "beta": 108.31}, "sites": [["Cu", "4a", 0, 0.0875, 0], ["Cu", "4a", 0.0003, 0.2551, 0.4978], ["Si", "4a", 0.0216, 0.4152, 0.0203], ["S", "4a", 0.3716, 0.4158, 0.117], ["S", "4a", 0.3824, 0.2387, 0.6178], ["S", "4a", 0.3868, 0.0757, 0.1448]], "relaxed_in": "r²SCAN", "starting_structure": "a calculated one from the Materials Project", "slab": {"atoms": 60, "thickness_A": 20.3, "surface_cell": {"a": 6.31, "b": 8.24, "gamma": 98.2}}}, "ground_state": {"method": "r²SCAN", "program": "dft", "energy_above_hull_meV_per_atom": 6, "magnetic_order": "none"}, "notes_on_the_results": {"notes": ["As cut, the slab has an electric field inside, from a polar cut or from charge that passes between its sides, and it wasn't relaxed. Another termination of this face needn't have one. Such a field tilts a slab's levels, and makes its energy depend on its thickness. So its figures are unreliable, and none is given as a value."], "on_the_method": {"known_error": "None applies, since it gives no value."}}, "run_times": {"this_property": ["The learned potential PET-OMat, first guess at the structure, which DFT may not use (12 atoms): 7 s on 4 vCPUs (AMD EPYC).", "The learned potential PET-OMat, screening and relaxations of candidate slabs, 5 runs (at most 128 atoms): from 77 s (1 face) to 4.3 min (15 faces) on 16 vCPUs, summing to 10 min.", "r²SCAN relaxation in a fixed cell, 2 runs (9 k-points, cell with vacuum): 49 s (24 atoms, 8 steps) and 89 s (36 atoms, 4 steps) on 16 vCPUs.", "r²SCAN single point, 8 runs: from 15 s (24 atoms, 4 k-points, cell with vacuum) to 72 s (24 atoms, 45 k-points) on 4 vCPUs, summing to 3.7 min.", "r²SCAN single point, 19 runs: from 17 s (24 atoms, 40 k-points) to 12 min (72 atoms, 45 k-points, cell with vacuum) on 16 vCPUs, summing to 60 min.", "r²SCAN single point with band energies (36 atoms, 16 k-points, bands at 20 k-points, cell with vacuum): 2.0 min on 16 vCPUs (AMD EPYC).", "r²SCAN single point with band energies, 2 runs (12 atoms, bands at 1 k-point): 14 s (36 k-points) and 16 s (45 k-points) on 4 vCPUs (Intel Xeon).", "HSE06 single point with band energies (12 atoms, 45 k-points, bands at 4 k-points): 66 s on 16 vCPUs (AMD EPYC).", "HSE06 single point (24 atoms, 4 k-points, cell with vacuum): 98 s on 16 vCPUs (AMD EPYC).", "Together these used 21 vCPU-hours.", "These runs were for 9 cuts of its faces together."]}}